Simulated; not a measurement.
{"formula": "Cu10Te4S13", "space_group": "Cm", "property": "point defect", "of": {"defect": "Ni on Cu's site", "site": ["Cu", "2a", 0, 0, 0]}, "method": {"name": "r²SCAN supercell at one k-point, searched from several starting structures in PBEsol, corrected for its size, and set against HSE06's band edges", "program": "VASP 6.6.1, with our DFT code for the band edges and the permittivity, and pydefect 0.10.1 for the correction", "known_error": "Twenty-nine levels of Ti to Cu, nearly all in tetrahedral semiconductors, were 0.2 eV from measured ones on average, but both in gaps of over 3.5 eV were 0.8 too high; formation energies were 0.5 eV off for Schottky and Frenkel pairs, nearly all in halides, and a like calculation of neutral oxygen vacancies was 0.8 eV off."}, "notes": ["Where Ni has a partly filled d or f shell, its levels are less sure, since r²SCAN misplaces such a shell.", "Only the nearest neighbours are listed, so longer bonds may be left out.", "The remaining notes are on the crystal's structure and ground state.", "r²SCAN puts Cu's and Ag's filled d levels too high, so such a compound's gap is typically 0.6 to 1.1 eV too narrow, and can close."], "caution": "Some of these results are doubtful; see the notes after them.", "values": {"host_band_gap_eV": 1.25, "stable_charges": [0, -1], "further_charges_may_be_stable": true, "transition_levels": [{"charges": "0/-1", "above_valence_band_eV": 0.92, "below_conduction_band_eV": 0.33}], "formation_energy_with_fermi_level_at_valence_band_top_eV": {"0": 0.93, "-1": 1.86}, "formation_energy_with_fermi_level_in_mid_gap_eV": 0.93, "growth_for_these_energies": {"favours_the_defect": "most", "chemical_potentials_from_elements_at_0_K_eV": {"Ni": -1.29, "Cu": -0.58}, "in_equilibrium_with": ["the phases into which the crystal would decompose, in its place", "elemental S", "solid CuS from our own calculations", "solid NiS₂ from the Materials Project"]}, "unpaired_electrons": {"0": 1, "-1": 0}}, "structure": {"cell": {"a": 10.142, "b": 14.619, "c": 8.914, "beta": 124.49}, "sites": [["Cu", "2a", 0, 0, 0], ["Cu", "2a", 0.4311, 0, 0.9897], ["Cu", "4b", 0.0952, 0.3742, 0.7456], ["Cu", "4b", 0.2147, 0.2545, 0.4976], ["Cu", "4b", 0.3305, 0.1098, 0.2265], ["Cu", "4b", 0.3356, 0.3747, 0.2451], ["Te", "2a", 0.2112, 0, 0.5283], ["Te", "2a", 0.6991, 0, 0.4696], ["Te", "4b", 0.4698, 0.2646, 0.9831], ["S", "2a", 0.2286, 0, 0.02], ["S", "2a", 0.7419, 0, 0.7711], ["S", "2a", 0.9631, 0, 0.2229], ["S", "4b", 0.0781, 0.3867, 0.9921], ["S", "4b", 0.1995, 0.2363, 0.7438], ["S", "4b", 0.3419, 0.1263, 0.4807], ["S", "4b", 0.3693, 0.3747, 0.5203], ["S", "4b", 0.453, 0.2401, 0.2453]], "relaxed_in": "r²SCAN", "starting_structure": "a calculated one from the Open Quantum Materials Database"}, "ground_state": {"method": "r²SCAN", "program": "our DFT code", "energy_above_hull_meV_per_atom": 19, "magnetic_order": "none"}, "notes_on_the_results": {"notes": ["Charges from +3 to −1 were calculated, in a supercell of 54 atoms whose images lie 10.1 Å apart. There, at one mean-value k-point, away from Γ, VASP relaxed 27 defect structures with PBEsol, and then, with r²SCAN, the best at each charge that the defect held. A relaxation stops, often at its first step in the second functional, once it is predicted to gain under 4 meV more in the first or 8 meV in the second, and that gain is counted. One that runs out of steps may have up to 50 meV left. The size correction (after Kumagai and Oba) uses a static permittivity of 12.5 to 13.7 by axis. Of three sites it is on the one that is lowest at a charge of +1, by 0.04 and 0.06 eV in PBEsol. Its other charges were started only there, and on another site its levels may differ. Of the six sites that Cu has, only three were calculated.", "Aligned by the mean electrostatic potential, HSE06's valence-band top lies 0.63 eV below r²SCAN's, and its conduction-band bottom 0.03 eV above r²SCAN's, whose gap is 0.58 eV with the supercell's settings. These values leave out spin–orbit coupling, which narrows the ground state's gap by 0.02 eV. Unless it is said below, a deep level stays put while those edges move, so its depth changes by that edge's shift.", "It isn't clear whether one of its orbitals shifts with a band edge from r²SCAN to HSE06, which leaves its donor level (between 0.86 and 1.25 eV below the conduction-band bottom) unsettled.", "At a charge of +1, with two unpaired electrons and 56% of the atoms' spin on one Ni, it has 3 S at 2.17 to 2.23 Å, where Cu had 3 S at 2.22 Å. At a charge of 0, with one unpaired electron and 76% of the atoms' spin on one Ni, it has 3 S at 2.21 to 2.25 Å, where Cu had 3 S at 2.22 Å, and lies 0.4 Å off the site. At a charge of −1, it has 3 S at 2.15 to 2.30 Å and 1 Te at 2.56 Å, where Cu had 3 S at 2.22 Å, and lies 0.6 Å off the site.", "These energies put the crystal 19 meV per atom above its competing phases of other formulas, which is within the functional's error, so it is taken as level with them, which narrows the chemical potentials' range or fixes them.", "At a charge of +1 the defect can capture an electron from the conduction-band bottom, which frees 0.86 eV. Its luminescence isn't settled, since its level (+1/0) turns on whether one of its orbitals moves with a band edge, which is in doubt, so these numbers are only for information. The atoms then move, by 4.4 amu^½ Å in mass-weighted distance, and give 0.06 eV to phonons, so the emission peaks at 0.81 eV. They relax too little within the cell for the phonons' energy to be told from noise, but by a classical estimate the band is 0.13 eV wide at half its height at 300 K. As it came, that energy is 28 meV, for a Huang–Rhys factor of 2.0, which is only for information. The two states' parabolas cross 2.9 eV up, which is the classical barrier to capture without light. Any error in HSE06's gap passes into these energies.", "The energy at a charge of +1 turns on whether one of its orbitals shifts with a band edge from r²SCAN to HSE06, so neither that nor its levels are settled. Whether a charge more positive than 0 is stable isn't known, since that turns on an energy that this method can't give.", "These numbers aren't settled, and are only for information. With the Fermi level at the valence-band top, the formation energy came out at 2.75 eV at a charge of +2 and 0.55 eV at +1. Counted from the valence-band top, the runs put the level (+1/0) at 0.39 eV."]}, "run_times": {"this_property": ["Our DFT code, HSE06 single point with band energies (27 atoms, 3×3×3 k-mesh, bands at 5 k-points): 6.3 min on 32 vCPUs (AMD EPYC).", "Our DFT code, r²SCAN single point with band energies (27 atoms, 32 k-points, bands at 4 k-points): 13 s on 16 vCPUs (AMD EPYC).", "Our DFT code, r²SCAN DFPT Γ-point phonons, permittivity and Born charges with their ground state (27 atoms, 45 k-points, 135-point k-mesh for the density and further k-points of its own for the field's response): 14 min on 16 vCPUs (AMD EPYC).", "pydefect, finite-size charge corrections, 29 runs: 2 to 3 s each on 4 vCPUs (AMD EPYC), summing to 67 s.", "Its runs, timed or not, include those on the perfect crystal, and any on an element, but not those behind its hull of competing phases."]}}